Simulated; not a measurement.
{"title": "GeH₄(g) → GeH₃* + H*, at the two atoms of one dimer (bare Ge and bare Ge) on Ge(001)-2×1, strained by −1.5% in its plane", "sort": "dissociative adsorption", "process": "epitaxy on Ge from the vapour, or its doping, pretreatment or contamination", "equation": "GeH₄(g) → GeH₃* + H*", "surface": "Ge(001)-2×1, strained by −1.5% in its plane: rows of dimers, eight to a cell. It is clean. The site is the two atoms of one dimer (Ge and Ge), which are bare. In the equation, * marks a group on the surface.", "molecules": ["germane"], "series": [{"series": "dissociative adsorption, as the strain changes (reaction: GeH₄(g) → GeH₃* + H*; crystal: Ge; face: (001)-2×1; cover of the other sites: none; at the two atoms of one dimer (bare Ge and bare Ge))", "what_changes": "the strain", "here": "strained by −1.5% in its plane"}, {"series": "dissociative adsorption, as the crystal changes (reaction: GeH₄(g) → GeH₃* + H*; face: (001)-2×1; cover of the other sites: none; site: the two atoms of one dimer; strain: strained by −1.5% in its plane)", "what_changes": "the crystal", "here": "Ge, at the two atoms of one dimer (bare Ge and bare Ge)"}, {"series": "dissociative adsorption, as the reaction changes (crystal: Ge; face: (001)-2×1; cover of the other sites: none; strain: strained by −1.5% in its plane; at the two atoms of one dimer (bare Ge and bare Ge))", "what_changes": "the reaction", "here": "GeH₄(g) → GeH₃* + H*"}], "method": {"slab": "The slab has 7 atomic layers, and was built, before its strain, at the bulk's r²SCAN+rVV10 lattice constants. Its lowest two layers are held, as is the underside's ending of H. The top's reconstruction and cover were chosen, and weren't tested against others. For this record DFT relaxed all but the 64 held atoms of the slab's 144 (Ge₁₁₂H₃₂), in a periodic cell of 15.76 by 15.76 Å at 90° (2.48 nm²) that is 25 Å high.", "dft": "Plane-wave PAW DFT in our DFT code, with a cutoff of 510 eV (around which the plane waves fade out), the single k-point (0.25, 0.25), Gaussian smearing of 0.02 eV and a dipole correction. Each gas is one molecule in a box, at the same cutoff. Structures were converged on r²SCAN+rVV10's own forces, to 0.03 eV/Å unless a doubt says otherwise, by our optimiser, in which a learned potential only chooses the next point. Each energy is then a single point with a search for lower electronic states, magnetic ones included. The values in HSE06-D3(BJ), rev-vdW-DF2 and RPBE are such single points on r²SCAN+rVV10's structures, and not those methods' own minima or saddles. RPBE has no dispersion term, so can put a state that dispersion binds, as it does a large adsorbed molecule, far too high.", "search": "Paths were searched with the potential PET-MAD (PET-MAD-S 1.6, learned from r²SCAN without spin), with D3(BJ) added. From 2 choices of reacting atoms it relaxed 226 poses with the bonds half made, tried to climb from 21 of them to saddles, and drove the bonds from 36 other starts, and found 9 paths, repeats included. Some of those tries were on this slab with its other bare atoms of group IV capped by H, since the potential can let them catch the fragments. A saddle from there was only a first guess on the bare slab. 2 of the lowest paths were then tried in DFT. The record gives one that runs downhill from the gas if there is one, and otherwise the lowest, preferring those without side reactions. Each saddle has a negative curvature in DFT, and was followed down on both sides. A lower path, or another reaction altogether, may exist. Any barrier between the gas and the path's start wasn't searched for in DFT.", "zero_point_terms": "They are harmonic, from the vibrations of 11 atoms at and around the reacting bonds, with all the others held. Each is for r²SCAN+rVV10's own states, and needn't suit a method whose value is between others.", "warnings": "The optimiser's points go through the program's interface for dynamics, which can warn of a trajectory's energy whenever the search jumps to an unrelated structure. A real change of electronic state at a given structure shows against its single point, and is then listed as a doubt."}, "known_errors": ["This sort of step missed our check against measurements. Against 3 measured activation energies of hydrides' and HCl's sticking on Si(001) and Ge(001), with zero-point terms added and the lowest of our mechanisms for each, r²SCAN+rVV10 was off by 0.33 eV on average (98% of their mean size), and too low in each. On the same structures the error was 0.26 eV (77%) in HSE06-D3(BJ), 0.21 eV (62%) in rev-vdW-DF2, 0.19 eV (57%) in RPBE. An apparent activation energy of sticking is only a rough measure of the saddle's energy from the gas.", "In 94 random steps of this kind, a second search with two to four times the tries found a path more than 0.1 eV lower, or one with no barrier, in 6, where barriers averaged 1.0 eV. Six slower ones hadn't ended, and neither search can find a mechanism that wasn't among its routes.", "On our structures, mostly of non-metals, VASP's single points repeated 133 of r²SCAN+rVV10's barriers to 0.008 eV on average (1% of their mean size), and 159 reaction energies to 0.012 eV (1%). A finer k-mesh moved such values by under 0.01 eV on average (under 1%), and by 0.17 eV at most.", "Energies are electronic ones, extrapolated to no smearing, with no zero-point, thermal or entropy terms and no spin–orbit coupling. They hold for this slab and coverage, and the slab's size wasn't varied for this case."], "reacting_bonds": {"site_and_mechanism": "GeH₃ goes to a surface Ge atom and H to the other", "bonds_to_form": ["Ge145–Ge12", "H146–Ge11"], "bonds_to_break": ["Ge145–H146"]}, "outcome": "One saddle was found on the path.", "values": [{"quantity": "barrier", "definition": "The energy of the saddle less that of the adsorbed complex. The path itself starts 0.03 eV above the latter, and no barrier between those two was calculated.", "eV": {"r²SCAN+rVV10": 0.65, "HSE06-D3(BJ)": 0.75, "rev-vdW-DF2": 0.7, "RPBE": 0.6}, "agreement": "The slab's 3 methods with dispersion span 0.10 eV, or 15% of r²SCAN+rVV10's value.", "zero_point_term_to_add_eV": {"r²SCAN+rVV10": -0.05}}, {"quantity": "saddle's energy from the gas", "definition": "The energy of the saddle less that of the reactants apart. It's negative where the saddle lies below the gas's level.", "eV": {"r²SCAN+rVV10": 0.26, "HSE06-D3(BJ)": 0.25, "rev-vdW-DF2": 0.41, "RPBE": 0.79}, "agreement": "The slab's 3 methods with dispersion agree on the sign, and span 0.16 eV, or 62% of r²SCAN+rVV10's value. RPBE, without dispersion, has the same sign as r²SCAN+rVV10.", "zero_point_term_to_add_eV": {"r²SCAN+rVV10": -0.03}}, {"quantity": "reverse barrier", "definition": "The energy of the saddle less that of the path's end.", "eV": {"r²SCAN+rVV10": 1.92, "HSE06-D3(BJ)": 1.98, "rev-vdW-DF2": 1.7, "RPBE": 1.72}, "agreement": "The slab's 3 methods with dispersion span 0.28 eV, or 15% of r²SCAN+rVV10's value.", "zero_point_term_to_add_eV": {"r²SCAN+rVV10": -0.06}}, {"quantity": "largest rise", "definition": "Each method's own largest rise from one state to a later one, between the reactants and the products, among the states that it calculated. In r²SCAN+rVV10 it's from the adsorbed complex to the saddle.", "eV": {"r²SCAN+rVV10": 0.65, "HSE06-D3(BJ)": 0.75, "rev-vdW-DF2": 0.7, "RPBE": 0.79}, "agreement": "The slab's 3 methods with dispersion span 0.10 eV, or 15% of r²SCAN+rVV10's value.", "zero_point_term_to_add_eV": {"r²SCAN+rVV10": -0.05}}, {"quantity": "adsorption energy", "definition": "The energy of the adsorbed complex less that of the reactants apart. It's negative where the gas binds, before it reacts. Only places near the reacting sites were searched.", "eV": {"r²SCAN+rVV10": -0.39, "HSE06-D3(BJ)": -0.5, "rev-vdW-DF2": -0.3, "RPBE": 0.19}, "agreement": "The slab's 3 methods with dispersion agree on the sign, and span 0.20 eV, or 51% of r²SCAN+rVV10's value. RPBE, without dispersion, has the opposite sign to r²SCAN+rVV10.", "zero_point_term_to_add_eV": {"r²SCAN+rVV10": 0.02}}, {"quantity": "reaction energy", "definition": "The energy of the path's end less that of the reactants apart. It's negative where the step releases energy. The product is the minimum in which this path ends, and may not be the lowest.", "eV": {"r²SCAN+rVV10": -1.66, "HSE06-D3(BJ)": -1.73, "rev-vdW-DF2": -1.3, "RPBE": -0.93}, "agreement": "The slab's 3 methods with dispersion agree on the sign, and span 0.43 eV, or 26% of r²SCAN+rVV10's value. RPBE, without dispersion, has the same sign as r²SCAN+rVV10.", "zero_point_term_to_add_eV": {"r²SCAN+rVV10": 0.03}}], "rate_constants": {"about": "log₁₀ of rates in s⁻¹ over one saddle at one site, by harmonic transition-state theory. Each takes its method's energies, and r²SCAN+rVV10's quantum vibrations of the atoms that the zero-point terms cover, with those under 50 cm⁻¹ raised to that. The spread is that of the methods with dispersion. It isn't the whole error, since tunnelling, other paths, anharmonic motion and the other atoms' entropy are left out. None is given where a barrier is too low for the theory, or from a molecule that the method binds by under 3kT. They haven't been checked against measurements, and aren't rates of growth or etching.", "tables": [{"of": "From the gas over the saddle. It's for a free site and an ideal gas at 1 Torr, and holds while adsorbed molecules mostly desorb again. None is given where they would mostly fill the site.", "rates": [{"celsius": 300, "log10_per_second": {"r²SCAN+rVV10": 0.5, "HSE06-D3(BJ)": 0.5, "rev-vdW-DF2": -0.9, "RPBE": -4.2}, "spread_in_decades": 1.4}, {"celsius": 400, "log10_per_second": {"r²SCAN+rVV10": 0.9, "HSE06-D3(BJ)": 0.9, "rev-vdW-DF2": -0.3, "RPBE": -3.1}, "spread_in_decades": 1.2}, {"celsius": 500, "log10_per_second": {"r²SCAN+rVV10": 1.2, "HSE06-D3(BJ)": 1.2, "rev-vdW-DF2": 0.2, "RPBE": -2.3}, "spread_in_decades": 1.0}]}, {"of": "From the adsorbed complex over the saddle. The molecule can desorb instead, so this doesn't rank gases by how readily they react.", "rates": [{"celsius": 300, "log10_per_second": {"r²SCAN+rVV10": 6.9, "HSE06-D3(BJ)": 6.0, "rev-vdW-DF2": 6.4, "RPBE": null}, "spread_in_decades": 0.9}, {"celsius": 400, "log10_per_second": {"r²SCAN+rVV10": 7.7, "HSE06-D3(BJ)": 7.0, "rev-vdW-DF2": 7.3, "RPBE": null}, "spread_in_decades": 0.7}, {"celsius": 500, "log10_per_second": {"r²SCAN+rVV10": 8.3, "HSE06-D3(BJ)": 7.7, "rev-vdW-DF2": 7.9, "RPBE": null}, "spread_in_decades": 0.6}]}, {"of": "Backwards from the path's end over the saddle.", "rates": [{"celsius": 300, "log10_per_second": {"r²SCAN+rVV10": -3.4, "HSE06-D3(BJ)": -4.0, "rev-vdW-DF2": -1.5, "RPBE": -1.7}, "spread_in_decades": 2.5}, {"celsius": 400, "log10_per_second": {"r²SCAN+rVV10": -1.0, "HSE06-D3(BJ)": -1.4, "rev-vdW-DF2": 0.6, "RPBE": 0.5}, "spread_in_decades": 2.0}, {"celsius": 500, "log10_per_second": {"r²SCAN+rVV10": 0.9, "HSE06-D3(BJ)": 0.4, "rev-vdW-DF2": 2.3, "RPBE": 2.1}, "spread_in_decades": 1.9}]}]}, "states": {"about": "All of these are r²SCAN+rVV10's, unless a key names another method. An atom's number is its place in the cell, and a bonded neighbour is any atom within about 1.3 times the sum of the covalent radii, which at a saddle can be a mere contact. Energies count from the surface before the step, with any arriving gas far away. An imaginary wavenumber is from DFT's curvature along a direction that the optimiser's model gave, so its size is a lower limit. Stiff vibrations are the harmonic ones above 1300 cm⁻¹, of the atoms around the reacting bonds alone. Bader's charges are left out where their basins were doubtful, and on a slab with covalent bonds between like atoms, where their signs can mislead. Löwdin's are on another scale, and are too positive by the electrons that their orbitals miss, as their mean shows. A slab's gap and edges are those of the whole thin slab at its k-points, surface states and underside included, so they aren't the material's own. Those points omit Γ, so they can overstate even the slab's gap, and serve only to compare states. Where a molecule has no bound empty level, its LUMO is a state of its box. The dipole is the whole cell's, and is positive where its positive end is on top.", "in_order": [{"state": "the surface before the step", "is": "a minimum", "bonded_neighbours_Å": {"Ge11": "Ge27 2.43, Ge23 2.43, Ge12 2.52", "Ge12": "Ge24 2.51, Ge28 2.51, Ge11 2.52"}, "loewdin_charges_e": {"Ge11": 0.21, "Ge12": -0.09, "mean of all atoms": 0.03}, "gap_eV": {"r²SCAN+rVV10": 0.79, "HSE06-D3(BJ)": 1.15}, "band_edges_from_the_vacuum_eV": {"r²SCAN+rVV10": {"highest_filled": -5.12, "lowest_empty": -4.32}, "HSE06-D3(BJ)": {"highest_filled": -5.21, "lowest_empty": -4.06}}, "dipole_e_Å": -0.1}, {"state": "the arriving gas", "is": "a molecule of GeH₄", "lengths_Å": {"Ge145–H146": 1.52}, "stiff_vibrations_per_cm": [2165, 2175, 2176, 2176], "bonded_neighbours_Å": {"Ge145": "H146 1.52, H149 1.52, H148 1.52, H147 1.52", "H146": "Ge145 1.52"}, "loewdin_charges_e": {"Ge145": 0.39, "H146": -0.04, "mean of all atoms": 0.04}, "homo_lumo_gap_eV": {"r²SCAN+rVV10": 8.5, "HSE06-D3(BJ)": 8.66}}, {"state": "the adsorbed complex", "is": "a minimum off the path, the lowest that was found with the gas whole, which may lie at another site", "energy_eV": -0.39, "lengths_Å": {"Ge145–H146": 1.52, "H149–Ge16": 1.96, "Ge145–Ge16": 3.22}, "stiff_vibrations_per_cm": [1787, 2158, 2188, 2199], "bonded_neighbours_Å": {"Ge16": "H149 1.96, Ge32 2.45, Ge28 2.45, Ge15 2.56", "Ge145": "H148 1.52, H147 1.52, H146 1.52, H149 1.58", "H146": "Ge145 1.52", "H149": "Ge145 1.58, Ge16 1.96"}, "loewdin_charges_e": {"Ge16": 0.18, "Ge145": 0.47, "H146": -0.01, "H149": -0.05, "mean of all atoms": 0.03}, "gap_eV": {"r²SCAN+rVV10": 0.81, "HSE06-D3(BJ)": 1.17}, "dipole_e_Å": 0.15, "other_bonds_since_the_reactants": "Ge16–H149 formed"}, {"state": "the path's start", "is": "a minimum", "energy_eV": -0.36, "lengths_Å": {"Ge145–Ge12": 3.91, "H146–Ge11": 1.96, "Ge145–H146": 1.58}}, {"state": "the saddle", "is": "a saddle", "energy_eV": 0.26, "lengths_Å": {"Ge145–Ge12": 2.88, "H146–Ge11": 1.68, "Ge145–H146": 1.85}, "angles_deg": {"H146–Ge145–Ge12": 73, "Ge145–H146–Ge11": 130}, "imaginary_wavenumber_per_cm": 319, "stiff_vibrations_per_cm": [1505, 2068, 2116, 2158], "bonded_neighbours_Å": {"Ge11": "H146 1.68, Ge27 2.44, Ge23 2.44, Ge12 2.52", "Ge12": "Ge28 2.47, Ge24 2.47, Ge11 2.52, Ge145 2.88", "Ge145": "H149 1.52, H147 1.52, H148 1.54, H146 1.85, Ge12 2.88", "H146": "Ge11 1.68, Ge145 1.85"}, "loewdin_charges_e": {"Ge11": 0.13, "Ge12": -0.12, "Ge145": 0.44, "H146": -0.05, "mean of all atoms": 0.03}, "gap_eV": {"r²SCAN+rVV10": 0.84, "HSE06-D3(BJ)": 1.2}, "dipole_e_Å": 0.1}, {"state": "the path's end", "is": "a minimum", "energy_eV": -1.66, "lengths_Å": {"Ge145–Ge12": 2.41, "H146–Ge11": 1.54, "Ge145–H146": 4.16}, "stiff_vibrations_per_cm": [2043, 2105, 2127, 2137], "bonded_neighbours_Å": {"Ge11": "H146 1.54, Ge23 2.45, Ge27 2.45, Ge12 2.49", "Ge12": "Ge145 2.41, Ge28 2.44, Ge24 2.44, Ge11 2.49", "Ge145": "H148 1.53, H149 1.53, H147 1.53, Ge12 2.41", "H146": "Ge11 1.54"}, "loewdin_charges_e": {"Ge11": 0.09, "Ge12": 0.03, "Ge145": 0.29, "H146": -0.02, "mean of all atoms": 0.03}, "gap_eV": {"r²SCAN+rVV10": 0.81, "HSE06-D3(BJ)": 1.18}, "dipole_e_Å": -0.05}]}, "structures": {"about": "Positions in Å of the reacting groups and the atoms that hold them, with the vacuum along +z. The slab is periodic in its plane, so two bonded atoms may be printed a cell apart. The minima and saddles are r²SCAN+rVV10's.", "the path's start": "Ge11 8.80 7.88 15.09; Ge12 11.24 7.88 15.87; Ge23 7.97 5.77 14.19; Ge24 11.73 6.05 14.21; Ge27 7.97 9.99 14.19; Ge28 11.73 9.71 14.21; Ge145 8.17 7.88 18.29; H146 7.77 7.89 16.76; H147 9.00 9.13 18.53; H148 6.84 7.90 19.02; H149 8.95 6.61 18.52", "the saddle": "Ge11 8.66 7.88 15.17; Ge12 11.12 7.88 15.66; Ge23 7.95 5.76 14.19; Ge24 11.74 6.00 14.19; Ge27 7.95 10.00 14.19; Ge28 11.75 9.77 14.19; Ge145 9.73 7.84 18.18; H146 8.45 7.89 16.84; H147 10.55 9.07 18.57; H148 8.43 7.91 19.00; H149 10.37 6.49 18.44", "the path's end": "Ge11 8.53 7.88 15.40; Ge12 11.02 7.88 15.45; Ge23 7.98 5.82 14.21; Ge24 11.72 5.94 14.14; Ge27 7.98 9.95 14.21; Ge28 11.72 9.82 14.14; Ge145 12.14 7.88 17.59; H146 8.05 7.88 16.86; H147 13.65 7.87 17.35; H148 11.77 9.13 18.39; H149 11.76 6.64 18.39"}, "run_times": ["relaxations with the learned potential PET-MAD and D3(BJ) (144 atoms): 49 s on 8 vCPUs (AMD EPYC).", "r²SCAN+rVV10 relaxation in our DFT code, with the learned potential PET-MAD choosing the steps, 5 runs (144 to 149 atoms): 142 to 700 s each on 16 vCPUs (AMD EPYC, Intel Xeon).", "r²SCAN+rVV10 single point in our DFT code, with a search for lower electronic states, 8 runs (144 to 149 atoms): 194 to 437 s each on 16 vCPUs (AMD EPYC, Intel Xeon).", "search for the step's paths with the learned potential PET-MAD and D3(BJ), 2 runs (149 to 163 atoms): 2,040 to 8,829 s each on 16 vCPUs (AMD EPYC, Intel Xeon).", "r²SCAN+rVV10 relaxation of a molecule in our DFT code, with the learned potential PET-MAD choosing the steps (5 atoms): 18 s on 8 vCPUs (AMD EPYC).", "r²SCAN+rVV10 single point of a molecule in our DFT code, with a search for lower electronic states (5 atoms): 19 s on 8 vCPUs (AMD EPYC).", "r²SCAN+rVV10 search for saddles and their ends in our DFT code, with the learned potential PET-MAD choosing the steps (149 atoms): 1,369 s on 16 vCPUs (AMD EPYC).", "rev-vdW-DF2 single point of a molecule in our DFT code, with a search for lower electronic states (5 atoms): 11 s on 8 vCPUs (AMD EPYC).", "RPBE single point of a molecule in our DFT code, with a search for lower electronic states (5 atoms): 6 s on 8 vCPUs (AMD EPYC).", "HSE06-D3(BJ) single point of a molecule in our DFT code, with a search for lower electronic states (5 atoms): 16 s on 8 vCPUs (AMD EPYC).", "rev-vdW-DF2 single point in our DFT code, with a search for lower electronic states (144 atoms): 247 s on 16 vCPUs (AMD EPYC).", "RPBE single point in our DFT code, with a search for lower electronic states (144 atoms): 169 s on 16 vCPUs (Intel Xeon).", "HSE06-D3(BJ) single point in our DFT code, with a search for lower electronic states (144 atoms): 35 s on one H200.", "rev-vdW-DF2 single points on 3 structures in our DFT code, with a search for lower electronic states (149 atoms): 432 s on 16 vCPUs (AMD EPYC).", "RPBE single points on 3 structures in our DFT code, with a search for lower electronic states (149 atoms): 631 s on 16 vCPUs (AMD EPYC).", "HSE06-D3(BJ) single points on 3 structures in our DFT code, with a search for lower electronic states (149 atoms): 99 s on one H200.", "r²SCAN+rVV10 force constants by finite differences in our DFT code, 4 runs (144 to 149 atoms): 802 to 5,227 s each on 16 vCPUs (AMD EPYC, Intel Xeon).", "r²SCAN+rVV10 force constants by finite differences in our DFT code (5 atoms): 53 s on 8 vCPUs (AMD EPYC)."]}